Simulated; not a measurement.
{"formula": "C11H16N2O2SiW", "space_group": "P-1", "property": "Bader charges", "method": {"name": "r²SCAN+rVV10, with Bader's analysis of the density", "program": "our DFT code", "known_error": "In our tests on over 100 crystals, our DFT code's and VASP's mean charges of an element differed by 0.01 e in the median, and by about 0.3 e at most, in perchlorates, where our DFT code's match a calculation with all the electrons."}, "notes": ["Sites are numbered by element in the order of the structure's list, and are given only where an element's atoms differ by 0.05 e or more.", "A Bader charge is not an oxidation state: in a salt it's usually smaller, and in an alloy it also counts how the atoms share the space.", "Our own script averages the atoms' charges, and gives any maximum of the density on a bond between two like atoms of a non-metal or metalloid to those atoms.", "The values leave out spin–orbit coupling.", "The remaining notes are on the crystal's structure and ground state.", "In a crystal of molecules, the gap in r²SCAN+rVV10 was typically 35 to 45% narrower than by G₀W₀ in our tests."], "values": {"mean_charges_e": {"N": -0.46, "H": 0.06, "W": 1.7, "Si": 2.92, "C": -0.2, "O": -1.22}, "charges_of_unlike_sites_e": {"N1": -0.53, "N2": -0.38, "H1": 0.09, "H2": 0.11, "H3": 0.02, "H4": 0.03, "H5": 0.03, "H6": 0.04, "H7": 0.02, "H8": 0.12, "H9": 0.11, "H10": 0.05, "H11": 0.03, "H12": 0.02, "H13": 0.11, "H14": 0.06, "H15": 0.03, "H16": 0.02, "C1": -0.18, "C2": -0.19, "C3": -0.18, "C4": -0.8, "C5": -0.18, "C6": -0.2, "C7": -0.35, "C8": -0.8, "C9": -0.81, "C10": 0.75, "C11": 0.76}, "mean_basin_volumes_Å3": {"N": 14.0, "H": 6.9, "W": 15.3, "Si": 4.6, "C": 12.4, "O": 18.7}}, "structure": {"cell": {"a": 6.224, "b": 10.512, "c": 10.741, "alpha": 103.82, "beta": 95.32, "gamma": 93.74}, "sites": [["N", "2i", 0.0326, 0.3276, 0.1859], ["N", "2i", 0.1687, 0.3707, 0.2757], ["H", "2i", 0.0724, 1.0006, 0.1452], ["H", "2i", 0.174, 0.4079, 0.9078], ["H", "2i", 0.2076, 0.752, 0.4633], ["H", "2i", 0.1779, 0.8709, 0.6066], ["H", "2i", 0.1933, 0.7054, 0.6102], ["H", "2i", 0.1635, 0.4389, 0.6875], ["H", "2i", 0.2323, 0.0298, 0.4691], ["H", "2i", 0.2409, 0.6176, 0.1943], ["H", "2i", 0.2796, 0.1714, 0.9362], ["H", "2i", 0.2832, 0.1835, 0.2598], ["H", "2i", 0.2283, 0.1161, 0.6316], ["H", "2i", 0.212, 0.5026, 0.5541], ["H", "2i", 0.3959, 0.8724, 0.229], ["H", "2i", 0.4566, 0.3194, 0.3557], ["H", "2i", 0.4239, 0.4377, 0.6338], ["H", "2i", 0.4617, 0.1331, 0.5524], ["W", "2i", 0.149, 0.7407, 0.9659], ["Si", "2i", 0.1706, 0.2629, 0.4853], ["C", "2i", 0.0684, 0.3179, 0.8814], ["C", "2i", 0.0637, 0.8976, 0.1449], ["C", "2i", 0.1235, 0.1935, 0.8978], ["C", "2i", 0.1298, 0.7697, 0.5523], ["C", "2i", 0.1525, 0.6958, 0.1714], ["C", "2i", 0.2342, 0.8296, 0.1898], ["C", "2i", 0.2882, 0.2777, 0.3312], ["C", "2i", 0.2849, 0.1228, 0.5397], ["C", "2i", 0.2499, 0.4248, 0.6021], ["C", "2i", 0.315, 0.8646, 0.8945], ["C", "2i", 0.3888, 0.6339, 0.9193], ["O", "2i", 0.4154, 0.9402, 0.8543], ["O", "2i", 0.4681, 0.43, 0.1043]], "relaxed_in": "r²SCAN+rVV10", "starting_structure": "a measured one from the Crystallography Open Database"}, "ground_state": {"method": "r²SCAN+rVV10", "program": "our DFT code", "energy_above_hull_meV_per_atom": 343, "magnetic_order": "none"}, "notes_on_the_results": {"notes": ["The remaining notes are on the crystal's structure and ground state.", "Its volume ends 6% smaller than in the measured structure from which it began. The calculation leaves out thermal and zero-point expansion."]}, "run_times": {"this_property": ["Our DFT code, r²SCAN+rVV10 single point with Bader charges (66 atoms, 60 k-points): 30 s on 16 vCPUs (AMD EPYC)."]}}